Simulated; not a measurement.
{"material": "amorphous Sr₀.₆Ti₀.₄O₁.₄ on 4H-SiC", "family": "amorphous insulators on GaN and silicon carbide", "design": {"channel": "4H-SiC", "host": "Sr", "guest": "Ti", "share": 0.4, "nitrogen": 0}, "what": "band alignment of amorphous Sr₀.₆Ti₀.₄O₁.₄ on 4H-SiC(0001)", "method": "The line-up is the mean of 10 stacks in r²SCAN, and the insulator's edges are the median of 6 vibrating cells in dielectric-dependent PBE0. All were quenched with the learned potential PET-MAD. The channel's edges are HSE06's, with spin–orbit coupling. The code is our DFT code, but for the channel's lattice and spin–orbit shift and the permittivity, which are VASP's. The interfaces are abrupt, with no interlayer. A stack has a gap if r²SCAN gives it over 0.3 eV at its one k-point. The others are averaged in, and the barriers are unsound if they are the majority. The optical permittivity is from r²SCAN in VASP.", "check_against_measurements": {"summary": "Barriers for holes were compared with 18 photoemission values from three groups, mostly of simple oxides on GaN. A change of insulator within one group's values was 0.63 eV off, against 1.03 eV for predicting no change, but among the metal oxides alone it was hardly better than predicting no change. Barriers for electrons failed the same check (1.6 eV off, no better than no change), and oxynitrides, the interface's own dipole and the other properties are unchecked.", "properties": {"barrier for holes": {"bar": "missed, with an error in a change of 0.63 eV, where 0.5 was allowed and predicting no change gives 1.03", "least_change_taken_as_resolved": "0.65 eV"}}, "failed": {"barrier for electrons": "an error in a change of 1.63 eV, against a bar of 0.50 and 1.60 for predicting no change"}}, "known_limit": "Against 12 measured cases on GaN and SiC, ten of this method's conduction edges were within about 0.8 eV, as often high as low. MgO's was about 3 eV too low, and that of an oxide of Al and Ti 1.5 eV too high. So a change in the barrier for electrons between insulators was no better than predicting none.", "caveats": ["By our own rule, a cell is partly crystallised if its cations' strongest Bragg peak is over half a perfect crystal's. Glassy ones have 0.15 to 0.4 of it, and some lie between.", "The hybrid's gaps of these glasses can miss those of real films by about 2 eV either way. Silica's is 9.9 eV against a measured 8.9 (Afanas'ev and Stesmans, 2000), and MgO's barriers on GaN are 2.3 eV for holes and 0.1 for electrons, against a measured 1.2 and 2.8 (Supardan and colleagues, 2019)."], "percent_of_stacks_with_a_gap": 100.0, "channel_gap_ev": 3.137, "values": {"electron_barrier_ev": 0.127, "hole_barrier_ev": 2.573, "insulator_gap_ev": 5.837, "density_g_cm3": 3.907, "optical_permittivity": 3.289}, "standard_errors_of_sampling": {"electron_barrier_ev": 0.186, "hole_barrier_ev": 0.21, "insulator_gap_ev": 0.135, "density_g_cm3": 0.054, "optical_permittivity": 0.045}, "partly_crystallised_but_counted_with_the_rest": {"stacks": "0 of 10", "cells_of_the_glass": "0 of 6"}, "definitions": "The barrier for holes is the channel's valence edge less the insulator's, and that for electrons is the insulator's conduction edge less the channel's. By our own rule, the glass's valence edge passes over one filled level for every 20 anions, which in oxides usually puts it 0.2 to 0.7 eV under the highest, and with nitrogen can put it further. Its conduction edge passes over up to as many empty levels that are spread over fewer than ten atoms.", "run_times": ["r²SCAN and HSE06 on the channel's crystal in our DFT code (8 atoms): 8 s on 16 vCPUs (Intel Xeon).", "melt, quench and vibrations of the glass with PET-MAD, 6 runs (103 atoms): 1,849 to 2,406 s each on 4 vCPUs (AMD EPYC).", "r²SCAN relaxation of the glass in our DFT code, 6 runs (103 atoms): 170 to 1,278 s each on 16 vCPUs (AMD EPYC, Intel Xeon).", "levels of the glass in our DFT code, once with HSE06 and twice with dielectric-dependent PBE0, 6 runs (103 atoms): 339 to 687 s each on 16 vCPUs (AMD EPYC, Intel Xeon).", "melt and quench of the insulator on the channel with PET-MAD, 10 runs (276 atoms): 1,218 to 10,679 s each on 16 vCPUs (AMD EPYC).", "r²SCAN relaxation of the stack in our DFT code, 10 runs (372 atoms): 248 to 856 s each on 16 vCPUs (AMD EPYC, Intel Xeon)."]}